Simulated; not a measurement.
{"formula": "HgGe2Br4", "space_group": "Cm", "property": "band gap", "method": {"name": "HSE06, without phonons or spin–orbit coupling, but for the values that name the coupling", "program": "dft", "known_error": "In our tests on 31 oxides and halides of Zn, Cd, Ga, In, Ge, Sn or Sb, HSE06's gap was nearly always narrower than the measured one, by 0.55 eV on average."}, "notes": ["HSE06's band edges were sought on its k-mesh, at points where the ground state's bands lie at or near their edges, and where its own levels pointed to a narrower gap. So a place that symmetry doesn't fix is usually taken from those bands, and is only rough.", "The change that spin–orbit coupling makes to the gap is from HSE06 made self-consistent with it.", "Coordinates of k are in the reciprocal axes of the conventional cell."], "caution": "The crystal's structure or ground state is in some doubt; see the notes after the results.", "structure": {"cell": {"a": 10.394, "b": 7.746, "c": 6.147, "beta": 115.89}, "sites": [["Hg", "2a", 0, 0, 0], ["Ge", "4b", 0.1107, 0.247, 0.8017], ["Br", "2a", 0.1863, 0, 0.5992], ["Br", "2a", 0.6913, 0, 0.5568], ["Br", "4b", 0.3364, 0.2474, 0.1663]], "relaxed_in": "r²SCAN+rVV10", "starting_structure": "a calculated one from the Alexandria database"}, "values": {"band_gap_eV": 2.35, "gap_type": "indirect, but nearly direct", "valence_top_at": "near k = (1.2, 0, −0.31)", "conduction_bottom_at": "zone-boundary point k = (1, 0, 0)", "least_direct_gap_eV": 2.38, "least_direct_gap_at": "zone-boundary point k = (1, 0, 0)", "band_gap_with_spin_orbit_eV": 2.27, "gap_type_with_spin_orbit": "indirect", "least_direct_gap_with_spin_orbit_eV": 2.32}, "ground_state": {"method": "r²SCAN+rVV10", "program": "dft", "energy_above_hull_meV_per_atom": 107, "band_gap_eV": 1.99, "band_gap_with_spin_orbit_eV": 1.91, "magnetic_order": "none"}, "notes_on_the_results": {"notes": ["The remaining notes are on the crystal's structure and ground state.", "The crystal's relaxation moved far from the starting structure."]}, "run_times": {"this_property": ["HSE06 single point with band energies, 2 runs (7 atoms): 12 s (18 k-points, bands at 2 k-points) and 21 s (45 k-points, bands at 9 k-points) on 16 vCPUs (Intel Xeon).", "HSE06+SOC single point with band energies (7 atoms, 18 k-points, bands at 2 k-points): 72 s on 16 vCPUs (Intel Xeon).", "Together these used 28 vCPU-minutes."]}}